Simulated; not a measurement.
{"formula": "RaMn2Am2O7", "space_group": "I4/mmm", "property": "band gap", "method": {"name": "HSE06, without phonons or spin–orbit coupling", "program": "dft", "known_error": "In our tests HSE06 left no gap in two magnets that are measured to have one of about 1 eV or more."}, "notes": ["The calculation keeps the crystal's symmetry, so it could miss a gap that needs orbitals or charges to order, or atoms to pair.", "The remaining notes are on the crystal's structure and ground state.", "Nearly all the compounds of Am and Ra from which the hull is built are copies of like elements' compounds, so a missing competing phase is likelier than usual.", "A partly filled 5f shell has several states in r²SCAN, and a calculation can end in one that is up to 0.1 eV per atom above the lowest, with another gap and another ranking of the magnetic orders. In our tests against measurement, r²SCAN bound trivalent americium too weakly, by about 0.8 eV for each Am atom, and tetravalent by 0.4. So it can make americium divalent where it really isn't.", "The ground state's moments on americium are the spins alone, without the orbital moments that spin–orbit coupling brings. In trivalent americium, the usual kind, the orbital moment cancels the spin, so americium may really have no moment.", "r²SCAN puts the filled 5f levels of americium too high and the empty ones too low, which can close a gap.", "r²SCAN+U can choose the wrong magnetic order, or give one to a crystal that really has none."], "caution": "The crystal's structure or ground state is in some doubt; see the notes after the results.", "values": {"band_gap_eV": 0.0, "sizes_of_the_largest_moments_within_atomic_spheres_μB": {"Am": 5.37, "Mn": 3.51}}, "structure": {"cell": {"a": 3.94, "c": 20.417}, "sites": [["Ra", "2a", 0, 0, 0], ["Mn", "4e", 0, 0, 0.3979], ["Am", "4e", 0, 0, 0.1822], ["O", "2b", 0, 0, 0.5], ["O", "4e", 0, 0, 0.2944], ["O", "8g", 0, 0.5, 0.1099]], "relaxed_in": "r²SCAN+U (U = 1.7 eV on Mn)", "starting_structure": "a guess, made by putting other elements into another crystal's structure, with its cell estimated from like compounds, by learned potentials and a fit to DFT's volumes"}, "ground_state": {"method": "r²SCAN+U", "program": "dft", "energy_above_hull_meV_per_atom": 77, "band_gap_eV": 0.0, "band_gap_with_spin_orbit_eV": 0.0, "magnetic_order": "antiferromagnetic", "kind_of_order_is_decided_in_this_method": false}, "notes_on_the_results": {"notes": ["The remaining notes are on the crystal's structure and ground state.", "Another structure of this formula, one built by analogy with a form of BaEu₂Mn₂O₇, in space group Cmcm, lies 14 meV per atom below the crystal.", "The Mn ions lie on a symmetry axis and, by a rough count from the net moment, may have their d level partly filled, and no run started from a Jahn–Teller distortion that alternates from ion to ion. So r²SCAN+U could have missed a gap that needs such a distortion, or an order of the orbitals or charges.", "The crystal comes out as a metal with its U, which suits insulators: a U favours moments, and an order of charges or orbitals that would open a gap can be missed.", "Spin–orbit coupling takes the ground state's density of states at the Fermi level from 0.20 to 0.32 per eV per atom."]}, "run_times": {"this_property": ["HSE06 single point with band energies, 2 runs (24 atoms, 25 k-points, bands at 3 k-points, spin-polarised): 3.1 to 7.5 min each on 32 vCPUs.", "PBEsol+U single point, 3 runs (24 atoms, 16 k-points, spin-polarised): 32 to 41 s each on 4 vCPUs (Intel Xeon), summing to 1.8 min.", "PBEsol+U search for the lowest filling of the orbitals (24 atoms, 16 k-points, spin-polarised, light settings): 2.6 min on 4 vCPUs (Intel Xeon).", "Together these used 5.9 vCPU-hours."]}}